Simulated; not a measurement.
{"formula": "BaSi", "space_group": "Cmcm", "property": "surface energy and work function", "of": {"face": "(0 1 0)", "termination": "Ba, with Si at 0.98 Å beneath it as cut"}, "method": {"name": "r²SCAN on a slab", "program": "dft", "known_error": "In our r²SCAN tests, work functions were 0.2 eV too low on average and up to 0.7 (37 faces of 16 crystals), and five elements' mean surface energies within 21% of measurement; compounds' are untested."}, "notes": ["Those differ slightly, which adds to the error of any difference between the runs, and can by itself fail a check.", "The surface stress is rough: in our test on one face of a metal, it went from 0.8 to 1.9 N/m with the mesh and the thickness.", "The cut breaks 19.1 Ba–Ba (4.22 Å) and 9.5 Ba–Si (3.66 Å) bonds per nm², for the two new faces together.", "The slab is bare and stoichiometric. A learned potential (PET-OMat) chose its cut and starting positions, from which r²SCAN relaxed it. A reconstruction may have been missed, and no other thickness was tried."], "caution": "Some of these results are doubtful; see the notes after them.", "structure": {"cell": {"a": 5.063, "b": 12.053, "c": 4.146}, "sites": [["Ba", "4c", 0, 0.1392, 0.25], ["Si", "4c", 0, 0.4425, 0.25]], "relaxed_in": "r²SCAN", "starting_structure": "a measured one from the Crystallography Open Database", "slab": {"atoms": 12, "thickness_A": 18.1, "surface_cell": {"a": 4.15, "b": 5.06, "gamma": 90.0}}}, "values": {"surface_energy_J_per_m2": 0.3, "work_function_eV": 1.52, "tensile_surface_stress_averaged_over_directions_N_per_m": 0.8, "outer_atoms_move_out_from_slab_middle_A": {"Ba": -0.02}}, "ground_state": {"method": "r²SCAN", "program": "dft", "energy_above_hull_meV_per_atom": 0, "magnetic_order": "none"}, "notes_on_the_results": {"notes": ["The atoms of so soft a crystal can stay where the learned potential left them, with forces under the limit, so the outer atoms' moves are unsure.", "The remaining notes are on the crystal's structure and ground state.", "Learned potentials relaxed some other structures of this formula and put them higher, and DFT didn't calculate them, so one may still be lower."]}, "run_times": {"this_property": ["The learned potential PET-OMat, first guess at the structure, which DFT may not use (4 atoms): 9 s on 4 vCPUs (AMD EPYC).", "The learned potential PET-OMat, screening and relaxations of candidate slabs, 3 runs (at most 112 atoms): from 17 s (1 face) to 69 s (12 faces) on 16 vCPUs, summing to 1.9 min.", "r²SCAN relaxation in a fixed cell, 4 runs (cell with vacuum, 4 steps): from 10 s (12 atoms, 54 k-points) to 67 s (32 atoms, 24 k-points) on 16 vCPUs, summing to 1.8 min.", "r²SCAN single point, 2 runs (12 atoms, cell with vacuum): 14 s (154 k-points) and 14 s (126 k-points) on 16 vCPUs (AMD EPYC).", "r²SCAN single point, 3 runs (4 atoms): from 23 s (1,936 k-points) to 24 s (1,694 k-points) on 4 vCPUs (AMD EPYC), summing to 70 s.", "r²SCAN single point, 3 runs: from 18 s (16 atoms, 121 k-points, cell with vacuum) to 60 s (32 atoms, 54 k-points, cell with vacuum) on 16 vCPUs (AMD EPYC), summing to 98 s.", "r²SCAN single point with band energies (32 atoms, 54 k-points, bands at 17 k-points, cell with vacuum): 91 s on 16 vCPUs (AMD EPYC).", "Together these used 2.0 vCPU-hours.", "These runs were for 4 cuts of its faces together."]}}